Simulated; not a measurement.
{"formula": "Cs2Rb2PtO4", "space_group": "C2/m", "property": "Bader charges", "method": {"name": "r²SCAN, with Bader's analysis of the density", "program": "our DFT code", "known_error": "In our tests on over 100 crystals, our DFT code's and VASP's mean charges of an element differed by 0.01 e in the median, and by about 0.3 e at most, in perchlorates, where our DFT code's match a calculation with all the electrons."}, "notes": ["Sites are numbered by element in the order of the structure's list, and are given only where an element's atoms differ by 0.05 e or more.", "A range is over the atoms of one site, which the magnetic order or its distortion makes unlike.", "A Bader charge is not an oxidation state: in a salt it's usually smaller, and in an alloy it also counts how the atoms share the space.", "Our own script averages the atoms' charges, and gives any maximum of the density on a bond between two like atoms of a non-metal or metalloid to those atoms.", "The values leave out spin–orbit coupling.", "The remaining notes are on the crystal's structure and ground state.", "The magnetic orders were compared without spin–orbit coupling, which is strong on Pt, and can change which is lowest.", "r²SCAN can choose the wrong magnetic order, or give one to a crystal that really has none."], "caution": "The crystal's structure or ground state is in some doubt; see the notes after the results.", "values": {"mean_charges_e": {"Cs": 0.81, "Rb": 0.83, "Pt": 1.17, "O": -1.11}, "charges_of_unlike_sites_e": {"O": {"from": -1.17, "to": -1.05}}, "mean_basin_volumes_Å3": {"Cs": 33.8, "Rb": 25.8, "Pt": 20.2, "O": 16.2}}, "structure": {"cell": {"a": 10.237, "b": 6.641, "c": 6.352, "beta": 108.76}, "sites": [["Cs", "4i", 0.3849, 0, 0.1702], ["Rb", "4i", 0.1913, 0, 0.5913], ["Pt", "2a", 0, 0, 0], ["O", "8j", 0.1104, 0.2068, 0.1932]], "relaxed_in": "r²SCAN", "starting_structure": "a calculated one, made by putting other elements into a structure from the Materials Project or the Crystallography Open Database and relaxing it with the learned potential PET-OMat"}, "ground_state": {"method": "r²SCAN", "program": "our DFT code", "energy_above_hull_meV_per_atom": 0, "magnetic_order": "antiferromagnetic"}, "notes_on_the_results": {"notes": ["The remaining notes are on the crystal's structure and ground state.", "In its magnetic order, a distortion strains the crystal by up to 0.5% and shifts atoms by up to 0.05 Å, which is averaged out in the structure that is given.", "Without a U, the gap in r²SCAN of a compound with moments on an open d shell can be several times too narrow."]}, "run_times": {"this_property": ["Our DFT code, r²SCAN single point with Bader charges (18 atoms, 224 k-points, spin-polarised): 61 s on 16 vCPUs (AMD EPYC)."]}}